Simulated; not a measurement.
{"formula": "Rb2ThF6", "space_group": "P-62m", "property": "electronic permittivity and Born charges", "method": {"name": "HSE06 perturbation theory, with the ions held, on the structure from r²SCAN", "program": "dft", "known_error": "In our tests of HSE06 on 19 crystals without moments, the electronic permittivity was typically 2% from the measured one, and at worst 35% too low."}, "notes": ["The indices and the reflectance, at normal incidence, hold well below the gap and above the vibrations, and the polarisability is by Clausius and Mossotti's relation. A single permittivity is a mean over directions, and the single index and the reflectance follow from the mean electronic permittivity. The principal indices are listed lowest first, and the birefringence is their spread.", "Tensors have x along a and y in the plane of a and b, and a Born tensor is that of the atom at its site's listed position, with a row for each direction of the field. An element's sites are numbered in the structure's order.", "The structure's stability wasn't tested in HSE06.", "The values leave out spin–orbit coupling.", "The remaining notes are on the crystal's structure and ground state.", "The gap of a halide in r²SCAN is typically 25 to 35% too narrow, by our tests."], "structure": {"cell": {"a": 6.854, "c": 3.837}, "sites": [["Rb", "2c", "1/3", "2/3", 0], ["Th", "1b", 0, 0, 0.5], ["F", "3f", 0.2201, 0, 0], ["F", "3g", 0.6657, 0, 0.5]], "relaxed_in": "r²SCAN", "starting_structure": "a measured one from the Crystallography Open Database"}, "values": {"electronic_permittivity": 2.22, "refractive_index": 1.49, "principal_refractive_indices": [1.482, 1.482, 1.508], "birefringence": 0.026, "reflectance_below_the_gap": 0.039, "electronic_polarisability_Å3_per_formula_unit": 10.8, "electronic_permittivity_tensor": [[2.2, 0, 0], [0, 2.2, 0], [0, 0, 2.27]], "born_charges_e": [{"site": "Rb", "mean": 1.27, "tensor": [[1.36, 0.03, 0], [-0.03, 1.36, 0], [0, 0, 1.09]]}, {"site": "Th", "mean": 4.92, "tensor": [[4.48, 0, 0], [0, 4.48, 0], [0, 0, 5.81]]}, {"site": "F1", "mean": -1.28, "tensor": [[-1.31, 0, 0], [0, -0.78, 0], [0, 0, -1.74]]}, {"site": "F2", "mean": -1.21, "tensor": [[-1.86, 0, 0], [0, -0.85, 0], [0, 0, -0.92]]}]}, "ground_state": {"method": "r²SCAN", "program": "dft", "energy_above_hull_meV_per_atom": 0, "magnetic_order": "none"}, "run_times": {"this_property": ["HSE06 single point (9 atoms, 36 k-points): 11 s on 16 vCPUs (AMD EPYC).", "HSE06 DFPT permittivity and Born charges with their ground state (9 atoms, 36 k-points, further k-points of its own for the field's response): 31 s on 16 vCPUs (AMD EPYC).", "Together these used 11 vCPU-minutes."]}}